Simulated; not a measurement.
{"formula": "Y3AlN", "space_group": "Pm-3m", "property": "optical response and colour of a metal", "method": {"name": "r²SCAN", "program": "dft", "known_error": "In our tests on 21 metals, its reflectance near 633 nm missed the measured one by 4 percentage points in the median, but by 19 to 28 in copper, TiN and AuAl₂, and in an earlier test by 38 in VN."}, "notes": ["The spectrum is that of independent particles, without local fields or spin–orbit coupling. The free electrons' damping isn't calculated, but taken as 0.1 eV. The transitions between bands are smeared by 0.1 eV, and their lifetimes, which would smooth peaks and dips, are left out.", "A reflectance is a flat surface's at normal incidence, and the colour is that of its mirror reflection in daylight. They and ε are means over polarisations. The film is free-standing and has that mean ε, and the sunlight is AM1.5G. The sphere is far smaller than the wavelength, and a value for a range is a mean over photon energy. The dip is the lowest clear local minimum from 390 to 750 nm, and its place is only rough.", "The lowest plasmon is taken as the first energy at which ε₁ rises through zero with an ε₂ under 2, or under 5 if that zero is sharp. The strongest peak of energy loss can lie far higher."], "structure": {"cell": {"a": 4.769}, "sites": [["Y", "3c", 0, 0.5, 0.5], ["Al", "1a", 0, 0, 0], ["N", "1b", 0.5, 0.5, 0.5]], "relaxed_in": "r²SCAN", "starting_structure": "a calculated one, made by putting other elements into a structure from the Materials Project or the Crystallography Open Database and relaxing it with the learned potential PET-OMat"}, "values": {"unscreened_plasma_energy_of_free_electrons_eV": 3.22, "lowest_plasmon_eV": 0.72, "interband_onset_eV": 1.06, "width_of_clear_window_above_plasmon_eV": 0.34, "reflectance_percent": {"450 nm": 61, "550 nm": 55, "633 nm": 56, "650 nm": 57}, "permittivity_at_633_nm": {"ε1": 3.2, "ε2": 27}, "dip_in_reflectance": {"wavelength_nm": 500, "reflectance_percent": 49}, "interband_ε2": {"0.5 eV": 0.0, "0.75 eV": 0.0, "1 eV": 0.29, "1.25 eV": 8.2, "1.5 eV": 16, "2 eV": 25, "3 eV": 9.5, "5 eV": 5.7}, "colour_CIELAB": {"L*": 79, "a*": 4, "b*": -3, "C*": 5}, "sunlight_absorbed_by_an_opaque_piece_percent": 51, "daylight_through_a_10_nm_film_percent": 21, "absorption_of_a_small_sphere_in_water_um2_per_um3": {"400 to 700 nm": 16, "700 to 1350 nm": 1.9}, "mean_interband_ε2_from_800_to_2500_nm": 4.5}, "ground_state": {"method": "r²SCAN", "program": "dft", "energy_above_hull_meV_per_atom": 0, "magnetic_order": "none"}, "notes_on_the_results": {"notes": ["With the transitions between bands, the lowest plasmon lies at 0.72 eV, where the mean ε₁ rises through zero and ε₂, with the free electrons' part, is 2.7. With such a loss a zero counts only if its width is under a fifth of its energy, and this one's width is 0.09 eV, which depends on the assumed damping.", "Up to 8 eV, the mean ε₂ of the transitions between bands has local peaks of 32 at 1.8 eV and 4.6 at 7.1 eV. It first reaches 1 at 1.06 eV. It stays under 1 from the plasmon up to 1.06 eV, which is a clear window of 0.34 eV.", "Between 0.5 and 5 eV, a small sphere of it in water absorbs with its most prominent peak at 0.67 eV, where its cross-section for each volume is 21 μm² per μm³ and ε is −3.4 + 3.4i. By 5 eV that cross-section has risen further, to 76. The sphere's plasmon needs ε₁ near −3.5 and a small ε₂."]}, "run_times": {"this_property": ["r²SCAN single point with independent-particle optics (5 atoms, 9×9×9 k-mesh, 47 empty bands): 58 s on 4 vCPUs (AMD EPYC)."]}}